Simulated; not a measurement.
{"material": "amorphous SiO₂/largely crystalline HfO₂ with an oxide layer of 75% Nd and 25% Sm", "family": "dipole layers between amorphous silica and largely crystalline hafnia", "design": {"dopant": "Sm", "codopant": "Nd", "share": 75}, "added_cations_1e14_per_cm2": {"Nd": 5.44, "Sm": 1.81}, "method": "Learned potentials made this structure. NEP89 quenched the two films, and PET-MAD relaxed them, and then, with every mass set to 25 u, melted the middle of the stack at 5000 K, held it at 3200 K for 4.5 ps, cooled it to 1400 K in 9 ps and then to 100 K, and relaxed it. r²SCAN in our DFT code at 500 eV (PAW, Γ point, dipole correction) then relaxed it for up to 12 steps, towards 0.12 eV/Å. Atoms tagged 0 stayed where the potentials put them, and those tagged 2 moved as one body. The undoped stacks' and crystalline oxides' values were calculated beforehand in our DFT code, with the same PAW files. A threshold shift is the vacuum step of a blank, which is the same stack with a layer of HfO₂, less this stack's. The learned potential is poor for open 4f shells, so it melted La in place of Nd, and only the DFT relaxation tells the two apart. There Nd is trivalent, with its 4f electrons held in the core, so their levels are left out of the gap. The learned potential is poor for open 4f shells, so it melted Y in place of Sm, and only the DFT relaxation tells the two apart. There Sm is trivalent, with its 4f electrons held in the core, so their levels are left out of the gap.", "check_against_measurements": "This method missed its check: for six elements, differences between mean shifts were 0.32 V off, where 0.25 was allowed and predicting no change gives 0.44. That supports a large change's direction, and not its size. The other quantities are unchecked. No measured shift was compared for Nd. No measured shift was compared for Sm.", "limits": "There is no silicon channel, gate metal or fixed charge, and the layer was put at the interface by hand. The potentials have no explicit long-range electrostatics. PET-MAD's energies favour large dipoles more than r²SCAN's do, so it probably exaggerates differences between layers. The slab's free faces can set its gap. The melt's height is fixed by an assumed volume for each oxide, which the added thickness mostly repeats.", "note": "This is one small glass. Its step scatters from glass to glass by 0.6 to 1.2 V, depending on the layer, so only the mean of many is a prediction. A state's shares are as our DFT code divides it among the atoms, and another division would give other shares.", "caution": "Some of these results are doubtful; see the notes after them.", "zero_of_the_shifts": "The blank only adds HfO₂ to HfO₂, which should shift nothing, yet its vacuum step lies 0.26 ± 0.05 V from that of the stack with no layer, for an unknown cause. So the zero of these shifts is unsure by about that much, and those from the blank were mostly more negative than the measured ones.", "threshold_shift_of_all_cells_V": {"mean": -0.48, "standard_error": 0.07, "cells": 128, "mean_from_the_stack_with_no_layer": -0.215}, "r2SCAN": {"vacuum_step_hafnia_less_silica_eV": -0.982, "slab_gap_eV": 4.249, "highest_filled_state_shares": {"O": 0.94, "Si": 0.01, "Hf": 0.02, "Nd": 0.02, "Sm": 0.01}, "lowest_empty_state_shares": {"O": 0.39, "Si": 0.0, "Hf": 0.61, "Nd": 0.0, "Sm": 0.0}, "threshold_shift_V": -0.603, "largest_force_left_eV_per_angstrom": 0.104, "dopants": {"Nd": {"effective_coordination_number": 5.23, "oxygen_bond_angstrom": 2.394, "share_of_its_oxygens_on_Si": 0.43, "share_of_its_oxygens_on_Hf": 0.43}, "Sm": {"effective_coordination_number": 5.58, "oxygen_bond_angstrom": 2.335, "share_of_its_oxygens_on_Si": 0.0, "share_of_its_oxygens_on_Hf": 0.8}}, "Si_O_Si_bridges": 45, "oxygens_on_one_Si": 6, "O_O_bonds": 0}, "structure_from_the_learned_potentials": {"cell_angstrom": [10.5, 10.5, 29.0], "elements": "O O Si O O O O Si O O O Si O O O Si O Si Si O O O O O O O Si O Si Si O O O Si O O Si O Si O Si O O O O Si O O Si O Si O O O O Si O O Si O O Si Si O O Si Si O Si Si O O O Hf O Hf O Hf Hf Hf Hf Hf O O O O O Hf O O O O O O O Hf O Hf O Hf O Hf O O Hf O Hf O Hf O O O Hf O O O O Hf O O O O O Hf O Hf Hf O O O Hf O Hf O O O O Hf O Hf O O O O O O Nd O O Nd Nd Nd O Nd Sm Nd Sm O O O O O O O", "tags": "01110110011110011111010011011001010100000110011000001100011110110000110111122212122222121112121122212221112212111122212212121121121111112222212111111111111111111111", "positions_angstrom": [[8.967, 6.445, 8.141], [8.363, 8.779, 12.888], [1.466, 4.227, 12.002], [5.228, 6.407, 9.92], [9.405, 0.626, 8.027], [5.336, 9.664, 13.704], [8.859, 4.59, 10.053], [9.169, 3.607, 6.272], [5.308, 5.463, 5.313], [2.763, 3.32, 12.673], [9.303, 5.224, 15.206], [8.233, 7.606, 11.832], [0.594, 0.204, 10.137], [7.286, 8.563, 7.904], [1.901, 3.538, 7.554], [8.557, 1.015, 12.084], [9.733, 6.918, 11.692], [2.02, 4.33, 8.981], [9.669, 10.372, 9.449], [2.874, 9.566, 9.724], [4.008, 9.13, 7.393], [3.587, 4.725, 9.073], [6.119, 5.39, 7.746], [0.86, 5.498, 8.814], [1.402, 8.599, 11.669], [8.589, 0.244, 10.627], [3.455, 10.267, 8.389], [7.205, 0.926, 13.112], [1.818, 9.965, 10.892], [6.698, 5.622, 6.194], [3.082, 10.198, 5.231], [0.323, 3.87, 13.036], [2.336, 0.606, 7.565], [0.73, 7.203, 12.306], [7.866, 4.524, 5.847], [9.733, 0.774, 13.116], [9.377, 0.523, 6.4], [7.292, 7.122, 5.838], [1.704, 3.716, 5.951], [3.676, 7.601, 5.098], [1.979, 0.696, 5.97], [2.517, 0.635, 11.846], [6.536, 4.452, 11.238], [3.804, 6.419, 7.278], [4.608, 0.813, 8.912], [3.431, 1.965, 12.051], [5.707, 0.321, 11.141], [8.884, 2.026, 5.947], [8.414, 7.812, 8.815], [9.402, 3.874, 7.857], [4.685, 5.792, 8.469], [0.396, 0.261, 5.822], [1.575, 3.672, 10.426], [1.639, 5.866, 11.936], [2.661, 4.949, 5.388], [9.754, 5.168, 8.762], [0.123, 4.007, 5.589], [6.24, 5.748, 15.184], [5.715, 0.381, 12.76], [4.632, 5.747, 12.542], [7.771, 7.717, 10.268], [7.172, 8.71, 6.27], [7.702, 3.541, 10.587], [6.755, 2.44, 9.713], [8.358, 9.813, 5.901], [4.127, 9.036, 5.777], [3.829, 6.07, 5.695], [2.122, 2.226, 5.394], [5.761, 5.872, 11.401], [5.432, 1.538, 10.069], [5.762, 9.239, 5.604], [9.688, 8.805, 9.022], [6.838, 6.802, 12.271], [7.777, 5.259, 16.348], [2.063, 1.991, 18.167], [3.864, 9.438, 22.368], [0.363, 5.557, 23.847], [2.111, 1.602, 23.471], [3.882, 8.801, 18.263], [7.36, 4.194, 22.378], [5.761, 5.786, 19.721], [2.113, 6.854, 23.476], [9.102, 5.605, 21.896], [7.364, 8.002, 23.902], [9.1, 0.354, 21.884], [0.362, 8.0, 23.898], [2.011, 9.952, 18.166], [0.362, 4.191, 22.373], [0.387, 7.829, 16.613], [9.122, 1.822, 18.152], [7.351, 9.705, 20.191], [5.615, 8.324, 22.087], [5.775, 1.898, 18.094], [2.111, 5.604, 21.892], [0.133, 6.937, 19.637], [0.53, 8.51, 18.44], [7.36, 2.749, 23.9], [7.362, 9.44, 22.368], [9.109, 3.078, 22.084], [8.963, 5.8, 19.695], [9.111, 8.324, 22.084], [0.361, 9.439, 22.369], [7.357, 0.307, 23.842], [7.416, 1.721, 20.053], [7.314, 8.469, 18.381], [0.44, 9.727, 20.258], [9.108, 1.604, 23.47], [5.61, 3.078, 22.086], [2.104, 0.717, 19.827], [5.614, 5.606, 21.894], [3.852, 9.697, 20.138], [8.22, 6.724, 17.757], [0.314, 3.145, 18.357], [7.383, 7.024, 20.063], [3.864, 0.304, 23.841], [2.114, 3.075, 22.081], [0.362, 2.748, 23.893], [9.15, 0.499, 19.767], [5.609, 0.355, 21.882], [3.863, 7.999, 23.898], [7.368, 4.411, 20.201], [2.112, 8.325, 22.084], [0.31, 4.449, 20.191], [5.614, 6.853, 23.48], [9.077, 4.415, 18.172], [7.444, 3.029, 18.462], [5.61, 1.6, 23.471], [9.185, 9.432, 18.385], [7.515, 3.23, 16.282], [0.354, 0.307, 23.84], [5.653, 0.685, 19.823], [0.318, 0.454, 15.514], [1.932, 5.748, 19.752], [3.369, 5.777, 15.1], [2.463, 7.42, 18.734], [0.348, 1.745, 19.98], [7.359, 5.558, 23.858], [9.111, 6.855, 23.48], [3.859, 2.747, 23.9], [3.862, 4.191, 22.375], [2.109, 0.352, 21.888], [0.586, 3.245, 16.325], [3.862, 5.557, 23.85], [5.929, 4.581, 18.108], [3.896, 9.621, 16.369], [8.449, 2.618, 11.688], [9.613, 9.158, 14.856], [5.696, 9.88, 18.262], [5.317, 7.355, 18.487], [9.676, 2.667, 14.691], [5.9, 0.372, 16.113], [1.054, 5.771, 15.676], [3.902, 1.794, 19.948], [4.991, 7.384, 14.256], [2.218, 0.847, 16.299], [4.598, 4.046, 14.485], [3.924, 3.265, 18.198], [1.906, 4.659, 18.115], [3.888, 2.408, 16.049], [0.65, 7.44, 13.892], [7.312, 9.109, 16.35], [4.602, 1.589, 13.176], [3.864, 4.884, 20.072], [4.283, 2.457, 10.772]]}, "structure_after_r2SCAN": {"cell_angstrom": [10.5, 10.5, 29.0], "elements": "O O Si O O O O Si O O O Si O O O Si O Si Si O O O O O O O Si O Si Si O O O Si O O Si O Si O Si O O O O Si O O Si O Si O O O O Si O O Si O O Si Si O O Si Si O Si Si O O O Hf O Hf O Hf Hf Hf Hf Hf O O O O O Hf O O O O O O O Hf O Hf O Hf O Hf O O Hf O Hf O Hf O O O Hf O O O O Hf O O O O O Hf O Hf Hf O O O Hf O Hf O O O O Hf O Hf O O O O O O Nd O O Nd Nd Nd O Nd Sm Nd Sm O O O O O O O", "tags": "01110110011110011111010011011001010100000110011000001100011110110000110111122212122222121112121122212221112212111122212212121121121111112222212111111111111111111111", "positions_angstrom": [[8.967, 6.445, 8.141], [8.493, 8.785, 12.815], [1.502, 4.2, 11.904], [5.24, 6.474, 9.868], [9.405, 0.626, 8.027], [5.346, 9.587, 13.468], [8.851, 4.603, 10.048], [9.169, 3.607, 6.272], [5.308, 5.463, 5.313], [2.826, 3.339, 12.591], [9.506, 5.226, 14.92], [8.289, 7.596, 11.802], [0.598, 0.23, 10.09], [7.286, 8.563, 7.904], [1.901, 3.538, 7.554], [8.542, 1.032, 12.064], [9.763, 6.87, 11.595], [2.027, 4.336, 8.96], [9.664, 10.377, 9.442], [2.882, 9.546, 9.702], [4.008, 9.13, 7.393], [3.592, 4.736, 9.074], [6.119, 5.39, 7.746], [0.86, 5.498, 8.814], [1.383, 8.591, 11.558], [8.586, 0.269, 10.604], [3.455, 10.267, 8.389], [7.206, 0.874, 13.12], [1.807, 9.971, 10.833], [6.698, 5.622, 6.194], [3.082, 10.198, 5.231], [0.341, 3.802, 12.87], [2.336, 0.606, 7.565], [0.764, 7.172, 12.181], [7.866, 4.524, 5.847], [9.75, 0.81, 13.051], [9.377, 0.523, 6.4], [7.292, 7.122, 5.838], [1.704, 3.716, 5.951], [3.676, 7.601, 5.098], [1.979, 0.696, 5.97], [2.517, 0.653, 11.768], [6.497, 4.498, 11.211], [3.804, 6.419, 7.278], [4.608, 0.813, 8.912], [3.454, 1.969, 11.95], [5.829, 0.38, 11.022], [8.884, 2.026, 5.947], [8.414, 7.812, 8.815], [9.402, 3.874, 7.857], [4.685, 5.792, 8.469], [0.396, 0.261, 5.822], [1.599, 3.604, 10.355], [1.671, 5.835, 11.805], [2.661, 4.949, 5.388], [9.754, 5.168, 8.762], [0.123, 4.007, 5.589], [6.378, 5.693, 14.909], [5.742, 0.354, 12.626], [4.618, 5.891, 12.441], [7.765, 7.725, 10.258], [7.172, 8.71, 6.27], [7.674, 3.583, 10.562], [6.758, 2.531, 9.605], [8.358, 9.813, 5.901], [4.127, 9.036, 5.777], [3.829, 6.07, 5.695], [2.122, 2.226, 5.394], [5.785, 5.965, 11.345], [5.473, 1.595, 9.986], [5.762, 9.239, 5.604], [9.686, 8.808, 9.023], [6.885, 6.826, 12.254], [7.969, 5.278, 16.03], [2.403, 2.069, 17.818], [4.226, 9.548, 22.001], [0.724, 5.667, 23.481], [2.473, 1.712, 23.105], [4.237, 8.85, 17.935], [7.721, 4.304, 22.011], [6.141, 5.874, 19.362], [2.474, 6.964, 23.109], [9.464, 5.715, 21.53], [7.726, 8.112, 23.536], [9.462, 0.464, 21.518], [0.724, 8.11, 23.532], [2.396, 10.03, 17.81], [0.724, 4.301, 22.007], [0.644, 7.869, 16.352], [9.502, 1.888, 17.791], [7.691, 9.793, 19.828], [5.977, 8.434, 21.721], [6.171, 1.931, 17.72], [2.473, 5.714, 21.526], [0.477, 7.017, 19.294], [0.904, 8.597, 18.126], [7.721, 2.859, 23.534], [7.723, 9.55, 22.002], [9.47, 3.188, 21.718], [9.313, 5.88, 19.329], [9.473, 8.434, 21.718], [0.723, 9.549, 22.003], [7.718, 0.417, 23.476], [7.785, 1.799, 19.708], [7.669, 8.56, 18.02], [0.809, 9.829, 19.901], [9.469, 1.714, 23.104], [5.972, 3.188, 21.72], [2.476, 0.808, 19.466], [5.975, 5.716, 21.528], [4.213, 9.788, 19.796], [8.485, 6.78, 17.38], [0.672, 3.227, 18.029], [7.749, 7.121, 19.711], [4.225, 0.414, 23.474], [2.475, 3.185, 21.715], [0.724, 2.858, 23.527], [9.517, 0.583, 19.407], [5.971, 0.465, 21.516], [4.224, 8.109, 23.532], [7.738, 4.495, 19.85], [2.474, 8.435, 21.717], [0.664, 4.533, 19.842], [5.975, 6.963, 23.114], [9.437, 4.489, 17.812], [7.824, 3.071, 18.113], [5.972, 1.71, 23.104], [9.538, 9.497, 18.06], [7.85, 3.213, 15.946], [0.716, 0.417, 23.474], [6.018, 0.757, 19.459], [0.475, 0.522, 15.328], [2.274, 5.841, 19.401], [3.508, 5.752, 14.942], [2.807, 7.506, 18.418], [0.709, 1.835, 19.64], [7.72, 5.668, 23.492], [9.472, 6.965, 23.114], [4.22, 2.857, 23.534], [4.224, 4.301, 22.008], [2.471, 0.462, 21.522], [0.964, 3.302, 15.991], [4.224, 5.667, 23.483], [6.375, 4.668, 17.746], [4.255, 9.498, 16.002], [8.337, 2.629, 11.687], [9.798, 9.187, 14.714], [6.027, 9.938, 17.901], [5.662, 7.406, 18.12], [9.837, 2.663, 14.595], [6.136, 0.419, 15.78], [1.217, 5.779, 15.46], [4.274, 1.88, 19.576], [5.058, 7.396, 14.219], [2.488, 0.904, 15.884], [4.764, 4.109, 14.145], [4.289, 3.382, 17.792], [2.192, 4.781, 17.754], [4.322, 2.418, 15.69], [0.753, 7.428, 13.756], [7.688, 9.234, 16.013], [4.63, 1.554, 13.046], [4.228, 5.009, 19.696], [4.319, 2.496, 10.699]]}, "notes_on_the_results": {"known_limit": "Where our DFT code holds a lanthanide's 4f shell in the core, it uses pslibrary's PAW files with an added f projector. That projector was set by agreement with VASP, so a repeat in VASP isn't wholly independent. "}, "run_times": ["melt and quench of 2 cells with the learned potential PET-MAD, 64 runs (164 atoms): 2,916 to 4,838 s each on 4 vCPUs (AMD EPYC, Intel Xeon).", "r²SCAN relaxation in our DFT code, 128 runs (164 atoms): 154 to 1,115 s each on 16 vCPUs (AMD EPYC, Intel Xeon).", "HSE06 single point in our DFT code, 4 runs (164 atoms): 474 to 1,267 s each on 16 vCPUs (AMD EPYC, Intel Xeon)."]}